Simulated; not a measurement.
{"formula": "CuPtGaO4", "space_group": "Imma", "property": "relaxed structure and formation energy", "method": {"name": "r²SCAN", "program": "dft", "known_error": "On oxides and halides in our tests, it missed measured formation enthalpies by 0.07 eV per atom and volumes by 1% on average. Its competing phases and elements may have used any of our builds. Put on one zero, their energies agreed within 0.13 meV per atom in nine of ten, but about one magnetic run in fifty ended in another state."}, "notes": ["The values with spin–orbit coupling rest on a further run, with no atom moved. All the others leave it out.", "The hull is built from a list of measured and predicted phases of these elements, in the same method. Most of those were relaxed by a learned potential and then loosely by DFT, which in a few left the potential's cell as it was.", "In our tests the cohesive energies of 22 transition metals missed by 0.4 eV per atom on average, and a compound carries its elements' errors in proportion.", "A label such as O1 counts that element's sites, in the structure's order.", "The formation energy is relative to fcc Cu, fcc Pt, α-Ga and O₂ molecules.", "Our list of phases has no other structure of this formula, so none was compared.", "r²SCAN binds monovalent Cu in oxides too weakly against divalent Cu and the metal, by about 0.1 eV for each Cu atom in our test against measurement. So it makes Cu₂O unstable against CuO and Cu, though the real one is stable.", "r²SCAN puts Cu's and Ag's filled d levels too high, so such a compound's gap is typically 0.8 to 1.5 eV too narrow, and can close."], "caution": "Some of these results are doubtful; see the notes after them.", "values": {"formation_energy_eV_per_atom": -1.108, "energy_above_hull_meV_per_atom": 76, "cohesive_energy_eV_per_atom": 4.5, "band_gap_eV": 0.49, "gap_is_direct": false, "least_direct_gap_eV": 0.67, "density_g_per_cm3": 8.43, "volume_Å3_per_atom": 11.04, "magnetic_order": "none", "formation_energy_with_spin_orbit_eV_per_atom": -1.118, "band_gap_with_spin_orbit_eV": 0.48, "least_direct_gap_with_spin_orbit_eV": 0.68, "dimensions_of_bonding": 3, "is_polar": false, "nearest_neighbours_Å": {"Ga–O": 1.99, "Cu–O": 2.04, "Pt–O": 2.05}, "neighbours": {"Cu": "4 O (2 at 2.04 and 2 at 2.05 Å) [CuO₄ tetrahedron, angles 103 to 117°]", "Pt": "6 O at 2.05 Å [PtO₆ octahedron, angles 82 to 98°]", "Ga": "6 O (4 at 1.99 and 2 at 2.01 Å) [GaO₆ octahedron, angles 84 to 96°]", "O1": "2 Ga at 1.99 Å, 1 Cu at 2.04 Å and 1 Pt at 2.05 Å", "O2": "1 Ga at 2.01 Å, 2 Pt at 2.05 Å and 1 Cu at 2.05 Å"}, "shortest_distances_of_other_pairs_Å": {"Ga–Ga": 2.95, "Pt–Ga": 3.01, "Pt–Pt": 3.08, "Cu–Pt": 3.46, "Cu–Cu": 3.53, "Cu–Ga": 3.55}, "lowest_mixture_of_other_formulas": [{"formula": "Ga2O3", "space_group": "C2/m", "share_of_atoms": 0.357, "formation_energy_eV_per_atom": -2.087, "structure_is_from": "the Materials Project"}, {"formula": "CuPt3O6", "space_group": "Cmmm", "share_of_atoms": 0.357, "formation_energy_eV_per_atom": -0.651, "structure_is_from": "OQMD"}, {"formula": "CuO", "space_group": "C2/c", "share_of_atoms": 0.143, "formation_energy_eV_per_atom": -0.771, "structure_is_from": "the Materials Project"}, {"formula": "CuPtO2", "space_group": "Pmna", "share_of_atoms": 0.143, "formation_energy_eV_per_atom": -0.671, "structure_is_from": "the Materials Project"}], "energy_above_that_mixture_meV_per_atom": 76}, "structure": {"cell": {"a": 5.892, "b": 6.158, "c": 8.517}, "sites": [["Cu", "4e", 0, 0.25, 0.6358], ["Pt", "4a", 0, 0, 0], ["Ga", "4c", 0.25, 0.25, 0.25], ["O", "8h", 0, 0.033, 0.239], ["O", "8i", 0.2281, 0.25, 0.0141]], "relaxed_in": "r²SCAN", "before_relaxation": {"source": "a calculated one from the Alexandria database", "space_group": "Imma", "cell": {"a": 5.979, "b": 6.24, "c": 8.616}, "sites": [["Cu", "4e", 0, 0.25, 0.6356], ["Pt", "4a", 0, 0, 0], ["Ga", "4c", 0.25, 0.25, 0.25], ["O", "8h", 0, 0.0324, 0.2393], ["O", "8i", 0.2286, 0.25, 0.0127]]}}, "notes_on_the_results": {"notes": ["DFT reaches this structure both by itself and after a learned potential has taken the relaxation's first steps. No distortion of lower symmetry was looked for, except any that an order of spins or orbitals brings, so the crystal may be unstable against one.", "With a gap as narrow as this crystal's, r²SCAN can put the wrong valley lowest, as it does in Ge.", "Through its 4 O, Cu shares corners with 6 Pt and 6 Ga. Through its 6 O, Pt shares edges with 2 Pt and 4 Ga, and corners with 6 Cu. Through its 6 O, Ga shares edges with 4 Pt and 2 Ga, and corners with 6 Cu.", "No lower state came from starting with parallel or opposed spins.", "The band gap is indirect, from Γ to the zone-boundary point k = (0, 0, 1). The least direct gap lies at the zone-boundary point k = (0, 0, 1). Here k is in the reciprocal axes of the conventional cell."]}, "run_times": {"relaxation_and_ground_state": ["The learned potential PET-MAD, first guess at the structure, which DFT may not use (14 atoms): 18 s on 4 vCPUs (AMD EPYC).", "r²SCAN single point, 8 runs (14 atoms): from 7 s (72 k-points, light settings) to 20 s (360 k-points) on 4 vCPUs, summing to 1.7 min.", "r²SCAN relaxation (14 atoms, 5×5×5 k-mesh, 6 steps): 9 s on 16 vCPUs (AMD EPYC).", "r²SCAN relaxation (14 atoms, 4×4×4 k-mesh, 6 steps): 18 s on 4 vCPUs (AMD EPYC).", "r²SCAN single point with band energies (14 atoms, 144 k-points, bands at 153 k-points): 9 s on 16 vCPUs (AMD EPYC).", "r²SCAN single point with band energies, 2 runs (14 atoms, 144 k-points): 11 s (bands at 21 k-points) and 12 s (bands at 24 k-points) on 4 vCPUs (AMD EPYC).", "r²SCAN+SOC single point with band energies (14 atoms, 72 k-points, bands at 11 k-points): 11 s on 16 vCPUs (AMD EPYC).", "Together these used 19 vCPU-minutes."]}}